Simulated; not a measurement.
{"formula": "Ca2In3Ga2", "space_group": "C2/m", "property": "electric field gradients and quadrupole couplings", "method": {"name": "r²SCAN", "program": "dft", "known_error": "In our tests on 74 crystals, 83 quadrupole couplings of various elements lay typically 10% from the measured ones, and within 25% four times in five, though small ones can be far off."}, "notes": ["The gradients are for atoms at rest. Vzz is the tensor's principal value of largest size. A coupling is the size of eQVzz/h, for the isotope's tabulated quadrupole moment Q (Stone, IAEA, INDC(NDS)-0833, 2021). A site's number counts its element's sites in the structure's order.", "Spin–orbit coupling is left out, which can move the gradients at and beside In. In our tests it moved some heavy elements' by next to nothing, and Bi's in Bi₂Se₃ by over half.", "At Ca, In1 and In2, a coarser mesh of k-points may change the gradient by up to a quarter, or by 0.04 × 10²¹ V/m² where it is small."], "structure": {"cell": {"a": 11.082, "b": 4.472, "c": 6.955, "beta": 97.16}, "sites": [["Ca", "4i", 0.375, 0, 0.6658], ["In", "2a", 0, 0, 0], ["In", "4i", 0.31, 0, 0.1553], ["Ga", "4i", 0.0853, 0, 0.6386]], "relaxed_in": "r²SCAN", "starting_structure": "a calculated one from the Alexandria database"}, "values": {"sites": {"Ca": {"Vzz_1e21_V_per_m2": 0.82, "asymmetry": 0.65, "isotope": "43Ca", "quadrupole_coupling_size_MHz": 0.806, "highest_NQR_line_MHz": 0.165}, "In1": {"Vzz_1e21_V_per_m2": -15.2, "asymmetry": 0.58, "isotope": "115In", "quadrupole_coupling_size_MHz": 284, "highest_NQR_line_MHz": 45.9}, "In2": {"Vzz_1e21_V_per_m2": 3.17, "asymmetry": 0.12, "isotope": "115In", "quadrupole_coupling_size_MHz": 59.3, "highest_NQR_line_MHz": 9.86}, "Ga": {"Vzz_1e21_V_per_m2": 3.68, "asymmetry": 0.32, "Vzz_axis": "towards a neighbouring In", "isotope": "69Ga", "quadrupole_coupling_size_MHz": 15.2, "highest_NQR_line_MHz": 7.74}}}, "ground_state": {"method": "r²SCAN", "program": "dft", "energy_above_hull_meV_per_atom": 84, "magnetic_order": "none"}, "notes_on_the_results": {"notes": ["By Löwdin's projections, Ga's p orbital along the axis of Vzz holds 0.75 electrons, and the two across it 0.82 each on average. These counts move charge from anions to cations, so they compare only between sites with like neighbours, and to about 0.03 electron. In our tests an imbalance of under 0.2 electron followed the gradient poorly."]}, "run_times": {"this_property": ["r²SCAN single point with electric field gradients, 2 runs (7 atoms): 14 s (1,296 k-points) and 30 s (2,400 k-points) on 16 vCPUs (AMD EPYC).", "r²SCAN single point (7 atoms, 576 k-points): 11 s on 16 vCPUs (AMD EPYC).", "Together these used 15 vCPU-minutes."]}}